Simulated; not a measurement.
{"formula": "CrZr6I12", "space_group": "R-3", "property": "refractive index and optical absorption", "method": {"name": "r²SCAN+rVV10 by independent particles, moved to HSE06's gap, without excitons, local fields, phonons or spin–orbit coupling", "program": "dft", "known_error": "In our tests on 54 crystals with direct gaps over 1.2 eV, it missed the refractive index measured below the gap by 3% on average, while Abbe numbers were about a quarter too high, and absorption near the edge was often only half the measured."}, "notes": ["If p, d or f levels of I form a band edge, spin–orbit coupling mixes them, which can brighten a weak or forbidden transition, though not one that parity forbids, and can shrink the spread between polarisations.", "The onsets share the error of HSE06's gap. In our tests on eight compounds of Cr, Fe, Co or Ni without moments, HSE06's gap was always wider than the measured one, by 0.5 to 2.3 eV, about as much as it lay above plain r²SCAN's.", "Coordinates of k are in the reciprocal axes of the conventional cell.", "The remaining notes are on the crystal's structure and ground state.", "r²SCAN puts the magnetic metals Cr, Fe and Co too low in energy beside many of their compounds, so this crystal's energy above the hull may be too high."], "caution": "Some of these results are doubtful; see the notes after them.", "structure": {"cell": {"a": 14.855, "c": 10.134}, "sites": [["Cr", "3a", 0, 0, 0], ["Zr", "18f", 0.0434, 0.151, 0.8578], ["I", "18f", 0.0241, 0.5874, 0.6652], ["I", "18f", 0.0516, 0.1789, 0.3289]], "relaxed_in": "r²SCAN+rVV10", "starting_structure": "a calculated one from the Materials Cloud three-dimensional crystals database, as copied in the data set Massive Atomic Diversity"}, "values": {"refractive_index_at_long_wavelengths": 2.69, "electronic_permittivity": 7.22, "refractive_index_at_589_nm": 3.1, "refractive_index_at_589_nm_by_polarisation": {"across c": 3.12, "along c": 3.05}, "birefringence_at_long_wavelengths": 0.024, "birefringence_at_589_nm": 0.072, "abbe_number": null, "onset_of_direct_absorption_at_1_per_μm_eV": 1.77, "onset_above_band_gap_eV": 0.18, "onset_of_direct_absorption_at_10_per_μm_eV": 2.66, "direct_absorption_at_589_nm_per_μm": 0.12, "efficiency_of_an_ideal_solar_cell_0.5_μm_thick_by_direct_absorption_percent": 16.6}, "ground_state": {"method": "r²SCAN+rVV10", "program": "dft", "energy_above_hull_meV_per_atom": 1, "magnetic_order": "none"}, "notes_on_the_results": {"notes": ["Every transition is moved up by 0.52 eV, which makes the least direct gap 1.62 eV, as in HSE06. The band gap in HSE06 is 1.59 eV, and without phonons nothing is absorbed between the two.", "The transition across r²SCAN+rVV10's least direct gap, at the zone-boundary point k = (0.5, 0, 0.5), is forbidden or nearly so: its Kane energy 2|p|²/m is under 0.01 eV. The first transition at that point whose mean Kane energy is 1 eV or more lies 1.97 eV higher.", "Some polarisation reaches 1 per μm at 1.75 eV, but from 1.88 to 2.26 eV none does, and only at 2.30 eV do they all. By axis, it is first reached at 2.26 eV across c and 1.75 eV along c. In between, the strongest absorption falls back to 0.04 per μm, at 2.06 eV.", "Up to 9 eV, the mean ε₂, smoothed by 0.1 eV, has 5 peaks, of which the lowest in energy and the most prominent are 0.21 at 1.8 eV, 6.1 at 2.8 eV, 6.1 at 3.2 eV and 15 at 4.0 eV.", "Light of 589 nm lies above the direct gap, so the index there is the real part of a complex one, which we haven't tested and which can change fast with the wavelength. The mean index rises by 0.4403 from 656 to 486 nm, for an Abbe number of 4.8, which doesn't count, since the crystal absorbs at or near those wavelengths.", "Sunlight (AM1.5G) offers 25.9 mA/cm² above the band gap of 1.59 eV, of which a film 500 nm thick on a mirror, with no reflection at its front, absorbs 14.1. With only the radiative loss of a perfect absorber with that gap, a film's efficiency would be 16.6%.", "A weaker band lies below the main absorption, and the onset at 1 per μm may be either's.", "The remaining notes are on the crystal's structure and ground state.", "At its size, the gap in r²SCAN+rVV10 is typically 20 to 40% too narrow, by our tests, and can be under half the real one."]}, "run_times": {"this_property": ["HSE06 single point with band energies (19 atoms, 3×3×3 k-mesh, bands at 4 k-points): 41 s on 32 vCPUs (AMD EPYC).", "r²SCAN+rVV10 single point with independent-particle optics (19 atoms, 3×3×3 k-mesh, 291 bands, k·p interpolation between the k-points): 2.3 min on 4 vCPUs (Intel Xeon).", "r²SCAN+rVV10 single point with independent-particle optics (19 atoms, 3×3×3 k-mesh, 1 k-point for the optics, 67 empty bands): 58 s on 4 vCPUs (Intel Xeon).", "Together these used 35 vCPU-minutes."]}}